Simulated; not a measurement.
{"formula": "Hf2VPt9", "space_group": "P4/mmm", "property": "magnetic ground state among collinear orders", "method": {"name": "r²SCAN", "program": "dft", "known_error": "On metals of V to Ni other than oxides and halides in our tests, it told rightly whether a magnet has a net moment or is an antiferromagnet in 82 of 96, made strong magnets' net moments 14% too large on average, and gave moments to 13 of 22 that have no magnetic order. Its competing phases and elements may have used any of our builds. Put on one zero, their energies agreed within 0.13 meV per atom in nine of ten, but about one magnetic run in fifty ended in another state."}, "notes": ["The moments are spins alone, and a site's is that within a sphere whose radius is about 0.4 of its atom's shortest bond.", "A label such as Pt1 counts that element's sites, in the structure's order.", "The values with spin–orbit coupling rest on a further run, with no atom moved and the spins started along c. All the others leave it out.", "The polarisation is averaged over about 0.1 eV.", "Moments that are too large can reverse the polarisation's sign, as they do in iron.", "In our tests r²SCAN made most magnetic metals' net moments too large, a few by over half. A weak moment can be several times too large, and even a large one may not be real."], "caution": "Some of these results are doubtful; see the notes after them.", "values": {"magnetic_order": "ferromagnetic", "kind_of_order_is_decided_in_this_method": false, "net_moment_μB_per_formula_unit": 1.66, "magnetisation_T": 0.1, "site_moments_μB": {"V": 1.77, "Pt1": -0.04}, "spin_polarisation_at_fermi_level_percent": 36, "with_spin_orbit": {"sizes_of_spin_moments_μB": {"V": 1.74}, "net_spin_moment_μB_per_formula_unit": 1.63}, "without_it_on_the_same_k_points": {"sizes_of_spin_moments_μB": {"V": 1.74}, "net_spin_moment_μB_per_formula_unit": 1.59}, "list_of_orders": [{"order": "parallel spins", "energy_meV_per_magnetic_atom": 0}, {"order": "spins opposed in none of the V–V pairs at 3.98 Å and all at 11.91 Å", "energy_meV_per_magnetic_atom": 3.2}, {"order": "spins opposed in 1/4 of the V–V pairs at 3.98 Å and none at 11.91 Å", "energy_meV_per_magnetic_atom": 34}, {"order": "spins opposed in half of the V–V pairs at 3.98 Å and none at 11.91 Å", "energy_meV_per_magnetic_atom": 62}, {"order": "spins opposed in all of the V–V pairs at 3.98 Å and all at 11.91 Å", "energy_meV_per_magnetic_atom": 65}]}, "structure": {"cell": {"a": 3.977, "c": 11.913}, "sites": [["Hf", "2g", 0, 0, 0.3294], ["V", "1a", 0, 0, 0], ["Pt", "1c", 0.5, 0.5, 0], ["Pt", "2e", 0, 0.5, 0.5], ["Pt", "2h", 0.5, 0.5, 0.3316], ["Pt", "4i", 0, 0.5, 0.1625]], "relaxed_in": "r²SCAN", "starting_structure": "a calculated one from the Alexandria database"}, "ground_state": {"method": "r²SCAN", "program": "dft", "energy_above_hull_meV_per_atom": 12}, "notes_on_the_results": {"notes": ["By their coarse meshes of k-points, the list's energies can be several meV off.", "The magnetic order is undecided, since the lowest states are too close to rank with confidence. One of them has opposed spins and no net moment, and the values are for another.", "This is the lowest state found from eight collinear starts. The list's distances and energies, per V, are from rougher runs with fewer k-points, on the structure relaxed from parallel spins. With the full k-points, and relaxed only where that promised a gain, the best other state lies 2.4 meV per V higher. The list leaves out further states, from +63 up."]}}